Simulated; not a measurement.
{"formula": "KPd2Te3", "space_group": "R-3m", "property": "orbital make-up of the electronic states", "method": {"name": "r²SCAN+rVV10, with Löwdin's projections of the states", "program": "our DFT code", "known_error": "In our tests on 61 crystals, our DFT code and VASP agreed within 0.05 eV on a centre and 1 point on a share nine times in ten, but another choice of orbitals often changes a share by 10 to 60% of itself, and typically moves a centre by 0.1 eV, or by 0.3 for an early metal's d and 0.7 for a metal's p."}, "notes": ["Our DFT code projects the states on free atoms' orbitals, made orthogonal by Löwdin's method, and our own script averages over energy, so counts and shares are approximate.", "A shell's centre is the mean energy of the middle 80% of its filled states, over all its element's atoms, and its marks are the means around their 10% and 90% points. Its count includes its share of the bonds, so a formally empty shell has one too.", "Energies are from the valence-band top, and states are counted down to −12 eV, or −17 for K 3p, Te 5s and Te 5p. A shell may have gaps between its marks, so its centre is a mean and needn't be a level. Weight in a distant band can pull a mark far out, and the centre too.", "The shares of the highest filled and the lowest empty state are means over any states that are degenerate with them. Those within 0.3 eV can differ, since a flatter band nearby can outweigh that state.", "The rest of the states lies in shells that aren't named, such as most elements' outer s, or in no orbital, as between the atoms. Most metals' empty p shells aren't projected on, so their neighbours' counts and shares take in part of that weight.", "These states are calculated without spin–orbit coupling, which would split Te 5p, and could mix or swap the make-up of the band edges.", "The remaining notes are on the crystal's structure and ground state.", "The ground state's two gaps alone don't show whether spin–orbit coupling has inverted the bands.", "Without spin–orbit coupling, a narrow gap in r²SCAN+rVV10 of a compound of Sb, Te, Hg or Tl can be too wide as well as too narrow.", "With spin–orbit coupling a gap in r²SCAN+rVV10 is usually too narrow, unless the bands are inverted, so it needn't be nearer the real one than the gap without."], "values": {"filled_shells": {"K 3p": {"electrons_per_atom": 6.0, "centre_eV": -14.48, "lower_mark_eV": -14.5, "upper_mark_eV": -14.4}, "Pd 4d": {"electrons_per_atom": 9.2, "centre_eV": -3.09, "lower_mark_eV": -4.7, "upper_mark_eV": -1.6}, "Te 5s": {"electrons_per_atom": 1.8, "centre_eV": -11.28, "lower_mark_eV": -12.1, "upper_mark_eV": -7.8}, "Te 5p": {"electrons_per_atom": 4.3, "centre_eV": -2.76, "lower_mark_eV": -4.9, "upper_mark_eV": -0.6}}, "shares_within_0.3_eV_of_the_valence_band_top_percent": {"Te 5p": 86, "Pd 4d": 9, "the rest": 4}, "shares_within_0.3_eV_of_the_conduction_band_bottom_percent": {"Te 5p": 60, "Pd 4d": 27, "Te 5s": 6, "the rest": 7}, "shares_of_the_highest_filled_state_percent": {"Te 5p": 86, "Pd 4d": 10, "the rest": 4}, "shares_of_the_lowest_empty_state_percent": {"Te 5p": 61, "Pd 4d": 30, "Te 5s": 6, "the rest": 4}}, "structure": {"cell": {"a": 7.902, "c": 19.434}, "sites": [["K", "6c", 0, 0, 0.2093], ["Pd", "3a", 0, 0, 0], ["Pd", "9e", 0.5, 0, 0], ["Te", "18h", 0.1623, 0.8377, 0.5977]], "relaxed_in": "r²SCAN+rVV10", "starting_structure": "a calculated one from the Alexandria database"}, "ground_state": {"method": "r²SCAN+rVV10", "program": "our DFT code", "energy_above_hull_meV_per_atom": 6, "magnetic_order": "none"}, "notes_on_the_results": {"notes": ["The highest energy at which K 3p holds most of the states is −14.43 eV, and the next band begins 1.75 eV above that."]}, "run_times": {"this_property": ["Our DFT code, r²SCAN+rVV10 single point with density of states (12 atoms, 5×5×5 k-mesh, 9×9×9 k-mesh for the density of states): 35 s on 16 vCPUs (Intel Xeon)."]}}